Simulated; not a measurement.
{"fragment": "SiH2Cl2", "formula": "SiH2Cl2", "covered_by": "Si*, 18 in the cell, or 16.1 a nm²", "face": "CoSi₂(111)", "about": "Part of a network of reactions for the thermal atomic layer deposition of CoSi2 on itself. The slab was cut from the crystal at rev-vdW-DF2's lattice (a = 5.349 Å), and is 10.7 Å thick, with its lowest 50% of atoms held and Si outermost. In rev-vdW-DF2 it had the lowest surface energy of 18 endings of 9 low-index faces that aren't polar, each in its smallest cell, at chemical potentials midway between those of the film's equilibria with its two neighbouring solids. In rev-vdW-DF2's tests of this slab with Cl, CO and an adatom, a finer k-mesh than the energies' moved an energy of adsorption by up to 0.02 eV (1.6%), a wider cell (where the site was the same) by 0.01 eV (1.2%), and more held layers by 0.09 eV (7.5%), where the percentages are of those energies' mean size.", "method": "Plane-wave PAW DFT in our DFT code. rev-vdW-DF2 made the structures and vibrations, from starts that learned potentials proposed, and r²SCAN+rVV10, optB88-vdW and RPBE are single points on those structures. optB88-vdW is close kin to rev-vdW-DF2, so their agreement shows little. RPBE has no dispersion, so it binds large fragments too weakly, to the slab and to each other. A star marks what is adsorbed. Energies are electronic, with no zero-point energy unless they say so. PET-MAD ran with D3 dispersion. The slab is Co36Si72, with its lowest 54 atoms held, in a cell of 1.12 nm² by 32.5 Å, with a dipole correction. Its k-mesh is 2×2 shifted for structures and 3×3 shifted for energies, which are extrapolated from a Gaussian smearing of 0.2 eV. Each energy had a search for lower electronic states. rev-vdW-DF2's also tested for a magnet, and the other methods have spin only where it found one. In a bond or a structure the slab's atoms are marked (s) and the layer's (l), and z is from the slab's highest atom under the layer alone. Atoms count as bonded within 1.22 times the sum of their covalent radii plus 0.1 Å, and hollows of different stacking aren't told apart. Wavenumbers are with the slab held still, so by the reduced mass the stretch of a bond to one of its atoms is too low, by up to about half where that atom is much the lighter. The layer is held still too, so the stretch of a heavy atom's bond to one of its light atoms can be several times too low. The layer serves as the surface. Its atoms stay near their places in the lowest arrangement found in which all touch the slab, and none of the slab's moves by over about 1.8 Å. Each energy is taken against that layer alone. Whatever the equation names is added to the whole layer. Whether such a layer would form, or last at a process's temperature, isn't tested here.", "the_layer_alone_in_rev-vdW-DF2": {"copies_by_their_bonds": {"Si to 1 Si": 9, "Si to 1 Co and 3 Si": 9}, "contacts_of_bonding_length_between_copies": {"Si–Si": 27}}, "known_errors": ["Against 9 binding energies of H, O and small molecules on Ru, Rh and Ir, derived from measurements, the mean absolute error was 0.33 eV (29% of the mean size) in rev-vdW-DF2, 0.49 (43%) in r²SCAN+rVV10, 0.33 (29%) in optB88-vdW and 0.29 (25%) in RPBE. In rev-vdW-DF2, all of them were too strong. RPBE's error is mostly that of NH₃ and two alkanes, which it binds too weakly or not at all. In rev-vdW-DF2, 7 differences between them of over 0.2 eV (0.61 on average) were 25% off, and 100% had the right sign. So rev-vdW-DF2 missed our pass mark (0.2 eV and 25%, with differences under 50% off and 85% right in sign). Trends between faces are barely tested. No measured case had a halogen, a precursor or a large ligand, or was on Mo or a compound.", "That check is of clean faces. Among spectators only two values were checked, water's binding among O on Ru and CO's barrier to burning among O on Rh (with 0.44 of a layer, against the measured 0.5), and the mean absolute error was 0.18 eV (20% of the mean size) in rev-vdW-DF2, 0.33 (37%) in r²SCAN+rVV10, 0.18 (21%) in optB88-vdW and 0.27 (30%) in RPBE. These are too few for a pass.", "A lower arrangement may exist. A fragment that is no step's reactant has seldom had such a start.", "Of 161 random states and tops on covered faces, a search twice as long from another seed found one lower by over 0.1 eV for 29 (18%), by 1.12 eV at most, and only a higher one for 25. It found one for 1 of the 2 that had none.", "In 14 random cases with no spin in the narrower cells, VASP's r²SCAN+rVV10 gave the saddles' heights over their two ends within 0.008 eV of this program's on average (1.0% of their mean size), and 0.04 eV at worst."], "search": "The learned potential PET-MAD relaxed 112 starts, and then 64 changes to the lowest. The starts brought the free molecule down onto the layer, so a lower form may lie behind a barrier. Another learned potential relaxed the lowest again, with more starts. DFT relaxed 5 of the proposed structures.", "reaction": "SiH2Cl2(g) → SiH2Cl2*", "its_energy_eV": {"covered": {"rev-vdW-DF2": -0.33, "r²SCAN+rVV10": -0.34, "optB88-vdW": -0.41, "RPBE": 0.19, "range": "0.60 eV, 189% of their mean size (0.08 eV without RPBE)", "signs": "differ, but only by RPBE's"}, "clean": {"rev-vdW-DF2": -0.35, "r²SCAN+rVV10": -0.36, "optB88-vdW": -0.44, "RPBE": 0.18}}, "rise_from_the_clean_face_eV": {"rev-vdW-DF2": 0.02, "r²SCAN+rVV10": 0.03, "optB88-vdW": 0.03, "RPBE": 0.0, "range": "0.03 eV, of values near zero (0.01 eV without RPBE)", "signs": "too near zero to tell"}, "in_rev-vdW-DF2": {"bonded": "no bond to the slab", "bonded_on_the_clean_face": "no bond to the slab", "bonds_to_the_slab_Å": "none, and the nearest contact is 3.23 Å", "own_bonds_Å": {"Cl1–Si2": 2.06, "Si2–H3": 1.48, "Si2–H4": 1.49, "Si2–Cl5": 2.06}, "bader_charge_e": -0.05, "bader_charges_e": {"Cl1": -0.76, "Si2": 2.74, "H3": -0.63, "H4": -0.64, "Cl5": -0.76}, "work_function_eV": {"the_layer_alone": 5.13, "with_it": 4.99}, "wavenumbers_cm-1": "10 13 24 40 44 77 176 493 547 560 675 825 909 2175 2210", "structure_Å": "Cl1 0.00 0.00 5.95; Si2 -0.25 2.04 6.13; H3 -0.77 2.32 7.48; H4 -1.15 2.50 5.04; Cl5 1.57 2.99 5.92"}, "run_times": ["a search for a fragment's layers with the learned potential PET-MAD (134 atoms): 4,875 s on 16 vCPUs (AMD EPYC).", "anneals by molecular dynamics, and relaxations with a learned potential, and not DFT (126 atoms): 145 s on one shared H100.", "relaxations with a learned potential, and not DFT, 2 runs (126 to 131 atoms): 2 to 14 s each on one shared H100.", "rev-vdW-DF2 relaxation of a slab in our DFT code, 7 runs (126 to 131 atoms): 55 to 764 s each on 16 vCPUs (AMD EPYC, Intel Xeon).", "rev-vdW-DF2 single point on a slab in our DFT code, with a search for lower electronic states, 4 runs (126 to 131 atoms): 41 to 879 s each on 16 vCPUs (AMD EPYC, Intel Xeon).", "a search for a fragment's poses with the learned potential PET-MAD (131 atoms): 866 s on 16 vCPUs (AMD EPYC).", "r²SCAN+rVV10 single point on a slab in our DFT code, with a search for lower electronic states, 2 runs (126 to 131 atoms): 234 to 258 s each on 16 vCPUs (AMD EPYC).", "optB88-vdW single point on a slab in our DFT code, with a search for lower electronic states, 2 runs (126 to 131 atoms): 83 s each on 16 vCPUs (AMD EPYC).", "RPBE single point on a slab in our DFT code, with a search for lower electronic states, 2 runs (126 to 131 atoms): 68 to 168 s each on 16 vCPUs (AMD EPYC, Intel Xeon).", "rev-vdW-DF2 force constants of an adsorbate by finite differences in our DFT code (131 atoms): 752 s on 16 vCPUs (AMD EPYC)."]}